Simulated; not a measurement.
{"formula": "La2PdCu5", "space_group": "Cmcm", "property": "Bader charges", "method": {"name": "r²SCAN, with Bader's analysis of the density", "program": "our DFT code", "known_error": "In our tests on over 100 crystals, our DFT code's and VASP's mean charges of an element differed by 0.01 e in the median, and by about 0.3 e at most, in perchlorates, where our DFT code's match a calculation with all the electrons."}, "notes": ["Sites are numbered by element in the order of the structure's list, and are given only where an element's atoms differ by 0.05 e or more.", "A Bader charge is not an oxidation state: in a salt it's usually smaller, and in an alloy it also counts how the atoms share the space.", "Our own script averages the atoms' charges, and gives any maximum of the density on a bond between two like atoms of a non-metal or metalloid to those atoms.", "Electrons between the atoms, as in an electride, count as an atom's unless the density has a maximum there."], "values": {"mean_charges_e": {"La": 1.49, "Pd": -1.14, "Cu": -0.37}, "charges_of_unlike_sites_e": {"La1": 1.54, "La2": 1.45, "Cu1": -0.24, "Cu2": -0.39, "Cu3": -0.41}, "mean_basin_volumes_Å3": {"La": 21.6, "Pd": 25.3, "Cu": 15.8}}, "structure": {"cell": {"a": 4.18, "b": 15.717, "c": 8.986}, "sites": [["La", "4a", 0, 0, 0], ["La", "4c", 0, 0.2038, 0.25], ["Pd", "4c", 0, 0.5612, 0.25], ["Cu", "4c", 0, 0.3956, 0.25], ["Cu", "8f", 0, 0.1764, 0.6168], ["Cu", "8f", 0, 0.3383, 0.512]], "relaxed_in": "r²SCAN", "starting_structure": "a calculated one from the Alexandria database"}, "ground_state": {"method": "r²SCAN", "program": "our DFT code", "energy_above_hull_meV_per_atom": 46, "magnetic_order": "none"}, "run_times": {"this_property": ["Our DFT code, r²SCAN single point with Bader charges (16 atoms, 288 k-points): 51 s on 16 vCPUs (Intel Xeon)."]}}